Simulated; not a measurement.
{"formula": "Hf0.75Y0.25IrGe", "space_group": "Pnma", "property": "random alloy", "of": {"alloy": "Hf1-xYxIrGe", "x": 0.25}, "method": {"name": "r²SCAN on a special quasirandom cell of 60 atoms, at 0 K and without the entropy of mixing", "program": "The DFT code, and icet 4.0 for the arrangement", "known_error": "We have no test on such alloys, and in our tests on eight alloys of two metals, the mixing energy missed the measured or fitted one by 17 meV per atom on average, and by 48 in Cu–Au."}, "values": {"mixing_energy_meV_per_atom": 17.3, "interaction_parameter_eV_per_shared_site": 0.277, "formation_energy_eV_per_atom": -0.908, "density_g_per_cm3": 13.75, "volume_Å3_per_atom": 16.95, "volume_above_vegards_law_percent": -0.2}, "structure": {"cell": {"a": 6.578, "b": 4.08, "c": 7.577}, "sites": [[{"Hf": 0.75, "Y": 0.25}, "4c", 0.0196, 0.25, 0.187], ["Ir", "4c", 0.1582, 0.25, 0.5663], ["Ge", "4c", 0.2755, 0.25, 0.8831]], "relaxed_in": "r²SCAN", "starting_structure": "one between the relaxed HfIrGe and YIrGe, both begun in the structure of HfIrGe, which is a calculated one from the Materials Project"}, "ground_state": {"method": "r²SCAN", "program": "dft", "energy_above_hull_meV_per_atom": 17}, "notes_on_the_results": {"notes": ["The mixing energy takes the end members on the cell's own k-points, and would be 17.2 meV per atom with them on their usual meshes. In our tests on small cells of metals, the k-points left errors of up to 4 meV per atom in the mixing energy.", "Neither end member was found to have moments, and the cell was calculated without spin. Another cell, which was started with parallel spins on Hf, gave a mixing energy of 17.3 meV per atom, at x = 0.25.", "The structure is the supercell's average, in HfIrGe's symmetry, and the atoms lie up to 0.12 Å from its sites. A learned potential took the relaxation's first steps, and DFT finished it.", "The formation energy is relative to hcp Hf, hcp Y (ferromagnetic in r²SCAN, unlike the real metal; the moments lower that metal by about 40 meV per Y atom), fcc Ir and diamond Ge."]}, "run_times": {"this_property": ["r²SCAN single point, 9 runs (12 atoms): from 12 s (192 k-points, light settings) to 38 s (168 k-points, spin-polarised, light settings) on 4 vCPUs (AMD EPYC), summing to 3.6 min.", "r²SCAN single point, 3 runs (spin-polarised, light settings): from 13 s (12 atoms, 168 k-points) to 35 s (24 atoms, 96 k-points) on 16 vCPUs (AMD EPYC), summing to 78 s.", "r²SCAN relaxation (12 atoms, 200 k-points, 7 steps): 13 s on 16 vCPUs (AMD EPYC).", "r²SCAN single point with band energies (12 atoms, 224 k-points, bands at 204 k-points): 18 s on 16 vCPUs (AMD EPYC).", "r²SCAN single point with density of states (12 atoms, 108 k-points, 864-point k-mesh for the density of states): 11 s on 16 vCPUs (AMD EPYC).", "r²SCAN+SOC single point with density of states (12 atoms, 108 k-points, 864-point k-mesh for the density of states): 38 s on 16 vCPUs (AMD EPYC).", "The learned potential PET-MAD, first guess at the structure, which DFT may not use (12 atoms): 10 s on 4 vCPUs (Intel Xeon).", "r²SCAN single point, 5 runs (12 atoms): from 10 s (144 k-points, light settings) to 24 s (144 k-points, spin-polarised, light settings) on 4 vCPUs (AMD EPYC), summing to 92 s.", "r²SCAN single point, 5 runs: from 10 s (12 atoms, 400 k-points) to 5.4 min (60 atoms, 120 k-points) on 16 vCPUs (AMD EPYC), summing to 12 min.", "r²SCAN relaxation, 4 runs: from 15 s (12 atoms, 168 k-points, 5 steps) to 12 min (60 atoms, 48 k-points, spin-polarised, 4 steps) on 16 vCPUs (AMD EPYC), summing to 32 min.", "r²SCAN relaxation (12 atoms, 72 k-points, 5 steps): 21 s on 4 vCPUs (AMD EPYC).", "r²SCAN single point with band energies (12 atoms, 224 k-points, bands at 198 k-points): 16 s on 16 vCPUs (AMD EPYC).", "The learned potential PET-OMat, relaxations of the shaken end members, with the choice of their supercell (60 atoms): 16 s on 4 vCPUs (Intel Xeon).", "icet and the learned potential PET-OMat, search for a special quasirandom structure, and its relaxation to start DFT from (60 atoms): 22 s on 4 vCPUs (Intel Xeon).", "r²SCAN relaxation, unconverged (60 atoms, 48 k-points, spin-polarised, 6 steps): 5.1 h on 16 vCPUs (AMD EPYC).", "Together these used 95 vCPU-hours.", "Of these, the runs added for a random alloy's supercell (methods run: r²SCAN, a learned potential) used 94 vCPU-hours.", "A calculation may also rest on runs that weren't added for it.", "Its runs, timed or not, include those on its pure end members."]}}